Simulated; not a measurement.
{"formula": "AuSeO3", "space_group": "P-1", "property": "effective masses", "method": {"name": "r²SCAN+rVV10 without spin–orbit coupling or phonons, as the bare bands' conductivity masses, averaged over each edge's carriers at 300 K", "program": "The DFT code and BoltzTraP2 26.3.1", "known_error": "In our tests against HSE06 with spin–orbit coupling, r²SCAN's mean masses were 8% off for the electrons of 12 semiconductors and 13% off for the holes of nine, which were mostly too light."}, "notes": ["A carrier's mass is the harmonic mean over directions.", "The distance to the next band is the least at one k-point, among the states within 0.1 eV of the edge.", "Spin–orbit coupling on its heavy atoms can change the masses markedly.", "Coordinates of k are in the reciprocal axes of the conventional cell.", "The remaining notes are on the crystal's structure and ground state.", "In our tests on compounds of Rh, Ir, Pd, Pt or Au with oxygen or a halogen, the gap in r²SCAN+rVV10 was typically 30 to 50% narrower than HSE06's, which may itself be too wide.", "With spin–orbit coupling a gap in r²SCAN+rVV10 is usually too narrow, so it needn't be nearer the real one than the gap without."], "caution": "Some of these results are doubtful; see the notes after them.", "values": {"electron_mass_mₑ": 2.6, "electron_masses_by_direction_mₑ": {"at 7° from [11−1]": 1.3, "at 24° from [1−10]": 3.0, "at 24° from [011]": 18}, "electron_mass_within_layers_mₑ": 2.2, "electron_density_of_states_mass_mₑ": 3.6, "effective_density_of_conduction_states_at_300_K_per_cm3": 1.7e+20, "conduction_bottom_at": "zone-boundary point k = (0, 0.5, 0.5)", "distance_to_the_next_conduction_band_eV": 2.21, "hole_mass_mₑ": 2.5, "hole_masses_by_direction_mₑ": {"at 5° from b": 1.3, "at 5° from the normal to the bc plane": 3.4, "at 9° from the normal to the ab plane": 7.9}, "hole_mass_within_layers_mₑ": 4.5, "hole_density_of_states_mass_mₑ": 4.3, "effective_density_of_valence_states_at_300_K_per_cm3": 2.2e+20, "valence_top_at": "zone-boundary point k = (0, 0.5, 0)", "distance_to_the_next_valence_band_eV": 0.11}, "structure": {"cell": {"a": 4.481, "b": 4.754, "c": 7.35, "alpha": 80.81, "beta": 79.92, "gamma": 87.64}, "sites": [["Au", "1a", 0, 0, 0], ["Au", "1b", 0, 0, 0.5], ["Se", "2i", 0.4573, 0.6063, 0.2477], ["O", "2i", 0.1781, 0.6284, 0.1081], ["O", "2i", 0.265, 0.663, 0.4571], ["O", "2i", 0.3893, 0.0554, 0.8208]], "relaxed_in": "r²SCAN+rVV10", "starting_structure": "a calculated one from the Alexandria database"}, "ground_state": {"method": "r²SCAN+rVV10", "program": "dft", "energy_above_hull_meV_per_atom": 33, "magnetic_order": "none"}, "notes_on_the_results": {"notes": ["HSE06 puts the valence top near k = (0.43, 0, 0.09), so the holes' masses may differ from these.", "The remaining notes are on the crystal's structure and ground state.", "The crystal's relaxation moved far from the starting structure.", "Learned potentials relaxed some other structures of this formula and put them higher, and DFT didn't calculate them, so one may still be lower."]}, "run_times": {"this_property": ["r²SCAN+rVV10 single point with band energies, 5 runs (10 atoms, 72 k-points): from 7 s (bands at 190 k-points) to 13 s (bands at 320 k-points) on 16 vCPUs (AMD EPYC), summing to 49 s.", "BoltzTraP2, band interpolation and Boltzmann transport (10 atoms, 3 bands, 721 irreducible k-points): 18 s on 4 vCPUs (Intel Xeon).", "Together these used 14 vCPU-minutes."]}}